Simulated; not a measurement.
{"formula": "Cd3In4Cl10", "space_group": "I4/mmm", "property": "electric field gradients and quadrupole couplings", "method": {"name": "r²SCAN+rVV10", "program": "dft", "known_error": "In our tests on 74 crystals, 83 quadrupole couplings of various elements lay typically 10% from the measured ones, and within 25% four times in five, though small ones can be far off."}, "notes": ["The gradients are for atoms at rest. Vzz is the tensor's principal value of largest size. A coupling is the size of eQVzz/h, for the isotope's tabulated quadrupole moment Q (Stone, IAEA, INDC(NDS)-0833, 2021). A site's number counts its element's sites in the structure's order.", "Spin–orbit coupling is left out, which can move the gradients at and beside In. In our tests it moved some heavy elements' by next to nothing, and Bi's in Bi₂Se₃ by over half.", "The remaining notes are on the crystal's structure and ground state.", "The gap of a halide in r²SCAN+rVV10 is typically 25 to 35% too narrow, by our tests."], "values": {"sites": {"Cd1": {"Vzz_1e21_V_per_m2": -1.33, "asymmetry": 0.0}, "Cd2": {"Vzz_1e21_V_per_m2": -1.98, "asymmetry": 0.0}, "In1": {"Vzz_1e21_V_per_m2": -3.95, "asymmetry": 0.0, "isotope": "115In", "quadrupole_coupling_size_MHz": 73.7, "highest_NQR_line_MHz": 12.3}, "In2": {"Vzz_1e21_V_per_m2": 0.05, "asymmetry": 0.0, "isotope": "115In", "quadrupole_coupling_size_MHz": 0.94, "highest_NQR_line_MHz": 0.157}, "Cl1": {"Vzz_1e21_V_per_m2": 9.93, "asymmetry": 0.09, "Vzz_axis": "at right angles to c (towards a neighbouring Cd)", "isotope": "35Cl", "quadrupole_coupling_size_MHz": 19.6, "highest_NQR_line_MHz": 9.82}, "Cl2": {"Vzz_1e21_V_per_m2": 10.6, "asymmetry": 0.0, "Vzz_axis": "along c (towards a neighbouring Cd)", "isotope": "35Cl", "quadrupole_coupling_size_MHz": 20.9, "highest_NQR_line_MHz": 10.4}, "Cl3": {"Vzz_1e21_V_per_m2": 8.77, "asymmetry": 0.0, "Vzz_axis": "along c (towards a neighbouring Cd)", "isotope": "35Cl", "quadrupole_coupling_size_MHz": 17.3, "highest_NQR_line_MHz": 8.66}, "Cl4": {"Vzz_1e21_V_per_m2": 9.65, "asymmetry": 0.1, "Vzz_axis": "at right angles to c (towards a neighbouring Cd)", "isotope": "35Cl", "quadrupole_coupling_size_MHz": 19.1, "highest_NQR_line_MHz": 9.55}}}, "structure": {"cell": {"a": 5.151, "c": 35.776}, "sites": [["Cd", "2a", 0, 0, 0], ["Cd", "4e", 0, 0, 0.1454], ["In", "4e", 0, 0, 0.2998], ["In", "4e", 0, 0, 0.4314], ["Cl", "4c", 0, 0.5, 0], ["Cl", "4e", 0, 0, 0.0717], ["Cl", "4e", 0, 0, 0.2164], ["Cl", "8g", 0, 0.5, 0.1397]], "relaxed_in": "r²SCAN+rVV10", "starting_structure": "a calculated one from the Alexandria database"}, "ground_state": {"method": "r²SCAN+rVV10", "program": "dft", "energy_above_hull_meV_per_atom": 61, "magnetic_order": "none"}, "notes_on_the_results": {"notes": ["By Löwdin's projections, Cl1's p orbital along the axis of Vzz holds 1.82 electrons, and the two across it 1.90 each on average; Cl2's p orbital along the axis of Vzz holds 1.81 electrons, and the two across it 1.91 each on average; Cl4's p orbital along the axis of Vzz holds 1.82 electrons, and the two across it 1.89 each on average. These counts move charge from anions to cations, so they compare only between sites with like neighbours, and to about 0.03 electron. In our tests an imbalance of under 0.2 electron followed the gradient poorly."]}, "run_times": {"this_property": ["r²SCAN+rVV10 single point with electric field gradients (17 atoms, 100 k-points): 42 s on 4 vCPUs (Intel Xeon).", "r²SCAN+rVV10 single point (17 atoms, 100 k-points): 41 s on 4 vCPUs (Intel Xeon).", "Together these used 5.5 vCPU-minutes."]}}